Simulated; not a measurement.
{"formula": "Mn2ZnN", "space_group": "Cmcm", "property": "relaxed structure and formation energy", "method": {"name": "r²SCAN", "program": "dft", "known_error": "On magnetic metals in our tests, it missed measured formation enthalpies by 0.08 eV per atom and volumes by 2% on average. Its competing phases and elements may have used any of our builds. Put on one zero, their energies agreed within 0.13 meV per atom in nine of ten, but about one magnetic run in fifty ended in another state."}, "notes": ["A learned potential took the relaxation's first steps, and DFT finished it. No distortion of lower symmetry was looked for, except any that an order of spins or orbitals brings, so the crystal may be unstable against one.", "The hull is built from a list of measured and predicted phases of these elements, in the same method. Most of those were relaxed by a learned potential and then loosely by DFT, which in a few left the potential's cell as it was.", "In our tests the cohesive energies of 22 transition metals missed by 0.4 eV per atom on average, and a compound carries its elements' errors in proportion.", "The states at the Fermi level are averaged over about 0.1 eV.", "r²SCAN can give a metal moments that are too large, or that the real one lacks, and can choose the wrong order.", "r²SCAN's large moments on Mn made several metals' volumes over 5% too large in our tests."], "structure": {"cell": {"a": 2.997, "b": 4.801, "c": 13.096}, "sites": [["Mn", "8f", 0, 0.3342, 0.0876], ["Zn", "4c", 0, 0.68, 0.25], ["N", "4a", 0, 0, 0]], "relaxed_in": "r²SCAN", "before_relaxation": {"source": "a calculated one from the Open Quantum Materials Database", "space_group": "P6_3/mmc", "cell": {"a": 2.809, "c": 12.762}, "sites": [["Mn", "4f", "1/3", "2/3", 0.5849], ["Zn", "2c", "1/3", "2/3", 0.25], ["N", "2a", 0, 0, 0]]}}, "values": {"formation_energy_eV_per_atom": -0.39, "energy_above_hull_meV_per_atom": 16, "cohesive_energy_eV_per_atom": 3.57, "band_gap_eV": 0.0, "states_at_fermi_level_per_eV_per_atom": 0.22, "unenhanced_sommerfeld_coefficient_mJ_per_K2_per_mol_of_atoms": 0.52, "density_g_per_cm3": 6.67, "volume_Å3_per_atom": 11.78, "magnetic_order": "antiferromagnetic", "kind_of_order_is_decided_in_this_method": true, "net_moment_μB_per_formula_unit": 0.0, "dimensions_of_bonding": 3, "is_polar": false, "nearest_neighbours_Å": {"Mn–N": 1.97, "Mn–Zn": 2.7}, "neighbours": {"Mn": "3 N (1 at 1.97 and 2 at 2.05 Å), 3 Zn at 2.70 Å and 9 Mn at 2.79 to 3.00 Å", "Zn": "6 Mn at 2.70 Å and 6 Zn (4 at 2.83 and 2 at 3.00 Å) [anticuboctahedron]", "N": "6 Mn (2 at 1.97 and 4 at 2.05 Å) [NMn₆ octahedron, angles 86 to 94°]"}, "lowest_mixture_of_other_formulas": [{"formula": "Mn3N2", "space_group": "I4/mmm", "share_of_atoms": 0.536, "formation_energy_eV_per_atom": -0.585, "structure_is_from": "the Materials Project"}, {"formula": "MnZn3", "space_group": "Pm-3m", "share_of_atoms": 0.286, "formation_energy_eV_per_atom": -0.101, "structure_is_from": "the Materials Project"}, {"formula": "Mn3ZnN", "space_group": "Pm-3m", "share_of_atoms": 0.179, "formation_energy_eV_per_atom": -0.362, "structure_is_from": "the Materials Project"}], "energy_above_that_mixture_meV_per_atom": 16}, "notes_on_the_results": {"notes": ["The crystal's relaxation began in space group P6_3/mmc with 8 atoms in the primitive cell, and didn't keep that symmetry.", "Through its 3 N, Mn shares edges with 3 Mn, and corners with 9 Mn (Mn–N–Mn 89 to 180°). That count leaves out Zn.", "The formation energy is relative to antiferromagnetic δ-Mn (lower in r²SCAN than its usual form), hcp Zn and N₂ molecules.", "No other structure of this formula was found to lie lower.", "Its electrons could fill whole bands, but these overlap the next by at least 0.86 eV."]}, "run_times": {"relaxation_and_ground_state": ["The learned potential PET-OMat, first guess at the structure, which DFT may not use (8 atoms): 11 s on 4 vCPUs (AMD EPYC).", "r²SCAN single point, 19 runs (8 atoms): from 7 s (588 k-points, light settings) to 24 s (1,296 k-points, spin-polarised) on 4 vCPUs (AMD EPYC), summing to 4.0 min.", "r²SCAN single point, 11 runs (16 atoms, spin-polarised): from 8 s (294 k-points, light settings) to 15 s (480 k-points) on 16 vCPUs (AMD EPYC), summing to 1.9 min.", "r²SCAN relaxation, 6 runs (spin-polarised): from 9 s (8 atoms, 507 k-points, 6 steps) to 22 s (16 atoms, 216 k-points, 8 steps) on 16 vCPUs (AMD EPYC), summing to 86 s.", "r²SCAN single point with band energies (16 atoms, 468 k-points, bands at 237 k-points, spin-polarised): 35 s on 16 vCPUs (AMD EPYC).", "Together these used 79 vCPU-minutes."]}}